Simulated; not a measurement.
{"formula": "La2Pd6GeB", "space_group": "R-3m", "property": "optical response and colour of a metal", "method": {"name": "r²SCAN", "program": "dft", "known_error": "In our tests on 21 metals, its reflectance near 633 nm missed the measured one by 4 percentage points in the median, but by 19 to 28 in copper, TiN and AuAl₂, and in an earlier test by 38 in VN."}, "notes": ["The spectrum is that of independent particles, without local fields or spin–orbit coupling. The free electrons' damping isn't calculated, but taken as 0.1 eV. The transitions between bands are smeared by 0.1 eV, and their lifetimes, which would smooth peaks and dips, are left out.", "A reflectance is a flat surface's at normal incidence, and the colour is that of its mirror reflection in daylight. They and ε are means over polarisations. The film is free-standing and has that mean ε, and the sunlight is AM1.5G. The sphere is far smaller than the wavelength, and a value for a range is a mean over photon energy.", "r²SCAN misplaces the f levels of La, so the transitions from or to them are unreliable.", "The lowest plasmon is taken as the first energy at which ε₁ rises through zero with an ε₂ under 2, or under 5 if that zero is sharp. The strongest peak of energy loss can lie far higher. Over 8 eV ε₁ often grazes zero, so the plasmon can be many eV wide, and another zero could have counted. Its energy hasn't been tested against measurement."], "values": {"unscreened_plasma_energy_of_free_electrons_eV": 3.01, "least_unscreened_plasma_energy_over_polarisations_eV": 2.41, "polarisation_of_plasmon_and_onset": "along c", "lowest_plasmon_eV": 10.72, "interband_onset_eV": null, "reflectance_percent": {"450 nm": 43, "550 nm": 50, "633 nm": 49, "650 nm": 49}, "permittivity_at_633_nm": {"ε1": 1.9, "ε2": 17}, "interband_ε2": {"0.5 eV": 45, "0.75 eV": 29, "1 eV": 34, "1.25 eV": 24, "1.5 eV": 17, "2 eV": 17, "3 eV": 10, "5 eV": 8.5}, "colour_CIELAB": {"L*": 75, "a*": -1, "b*": 6, "C*": 6}, "sunlight_absorbed_by_an_opaque_piece_percent": 47, "daylight_through_a_10_nm_film_percent": 29, "width_of_hyperbolic_range_eV": 0.0, "absorption_of_a_small_sphere_in_water_um2_per_um3": {"400 to 700 nm": 19, "700 to 1350 nm": 7.0}, "mean_interband_ε2_from_800_to_2500_nm": 28}, "structure": {"cell": {"a": 5.774, "c": 19.153}, "sites": [["La", "6c", 0, 0, 0.2742], ["Pd", "18h", 0.1631, 0.8369, 0.1037], ["Ge", "3a", 0, 0, 0], ["B", "3b", 0, 0, 0.5]], "relaxed_in": "r²SCAN", "starting_structure": "a calculated one from the Alexandria database"}, "ground_state": {"method": "r²SCAN", "program": "dft", "energy_above_hull_meV_per_atom": 51, "magnetic_order": "none"}, "notes_on_the_results": {"notes": ["The free electrons' plasma energy is 3.01 eV (2.4 across c and 4.0 along c). The plasmon is given for light polarised along c, where the crystal conducts best. That polarisation's ε₁ first rises through zero at 1.57 eV, but with an ε₂ of 11 that is too damped to count as a plasmon. The lowest zero that is sharp, or has little loss, is the plasmon at 10.72 eV.", "For light polarised along c, the ε₂ of the transitions between bands is already over 1 at 0.3 eV, the lowest energy that is looked at, so no onset is given. A clear window, in which it stays under 1 just above the plasmon, is looked for only where the plasmon lies under 5 eV.", "At 633 nm, depending on the polarisation, it reflects 52% across c and 43% along c, a contrast of 9 points.", "The absorption of a small sphere of it in water has no strong, clear peak between 0.5 and 5 eV, but rises to 56 μm² per μm³ by 5 eV. The sphere's plasmon needs ε₁ near −3.5 and a small ε₂.", "From 2.08 eV to 2.63 eV, ε₁ is negative for one polarisation and positive for another, and that is the widest of several such stretches. But to count as hyperbolic it has to be larger in size than ε₂ in both, and no such range is 0.05 eV wide. Within that stretch it comes nearest at 2.36 eV, where ε is −2.6 + 14i across c and 3.0 + 11i along c."]}, "run_times": {"this_property": ["r²SCAN single point with independent-particle optics (10 atoms, 432 k-points, 182 bands, k·p interpolation between the k-points): 2.4 min on 4 vCPUs (AMD EPYC)."]}}